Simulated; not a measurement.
{"formula": "Ag2MnSnTe4", "space_group": "I-42m", "property": "electronic permittivity and Born charges", "method": {"name": "HSE06 perturbation theory, with the ions held, on the structure from r²SCAN+rVV10, in its magnetic order and averaged over that order's domains", "program": "dft", "known_error": "In our tests of HSE06 on 15 magnetic insulators, beside four in which it gave no value or didn't finish, the electronic permittivity was typically 6% from the measured one, and no crystal's mean error was much over 10%, except in two compounds of Eu, whose values were 20 and 51% too high."}, "notes": ["The structure's stability wasn't tested in HSE06.", "The remaining notes are on the crystal's structure and ground state.", "The ground state's band edges weren't searched for again with spin–orbit coupling, so its gap with that may be too wide. The ground state's two gaps alone don't show whether spin–orbit coupling has inverted the bands.", "Without a U, the gap in r²SCAN+rVV10 of a compound with moments on an open d shell can be several times too narrow.", "With spin–orbit coupling a gap in r²SCAN+rVV10 is usually too narrow, unless the bands are inverted, so it needn't be nearer the real one than the gap without.", "r²SCAN+rVV10 can choose the wrong magnetic order, or give one to a crystal that really has none."], "caution": "Some of these results are doubtful; see the notes after them.", "structure": {"cell": {"a": 6.328, "c": 12.926}, "sites": [["Ag", "4d", 0, 0.5, 0.25], ["Mn", "2a", 0, 0, 0], ["Sn", "2b", 0, 0, 0.5], ["Te", "8i", 0.2464, 0.2464, 0.1252]], "relaxed_in": "r²SCAN+rVV10", "starting_structure": "a calculated one from the Materials Project"}, "values": {"electronic_permittivity": null, "refractive_index": null, "principal_refractive_indices": null, "birefringence": null, "reflectance_below_the_gap": null, "electronic_polarisability_Å3_per_formula_unit": null, "electronic_permittivity_tensor": null, "born_charges_e": null}, "ground_state": {"method": "r²SCAN+rVV10", "program": "dft", "energy_above_hull_meV_per_atom": 44, "magnetic_order": "antiferromagnetic"}, "notes_on_the_results": {"notes": ["The numbers that follow are only as calculated, and are too unsure to count as results. The response to a field didn't converge with the k-points of our usual mesh, and a run on a finer one gave no result.", "Electronic permittivity ε∞, with the ions held: 8.09 in the plane of a and b and 8.47 along c, with a mean of 8.22. Well below the gap and above the vibrations, the mean gives a refractive index of 2.867, and the birefringence is 0.065, with the higher index for a field along c.", "Born charges in e, as means over directions: Ag +1.08, Mn +1.91 (principal values +1.32, +2.21 and +2.21), Sn +2.71, Te −1.70 (principal values −2.36, −1.55 and −1.18).", "Where the gap without exact exchange is narrow or closed, as it is here, HSE06's electronic permittivity can be far off.", "Spin–orbit coupling may invert the bands, and these values, which leave it out, could then be far off."]}, "run_times": {"this_property": ["HSE06 single point (16 atoms, 25 k-points, spin-polarised): 71 s on 16 vCPUs (AMD EPYC).", "HSE06 DFPT permittivity and Born charges with their ground state (16 atoms, 25 k-points, spin-polarised): 1.7 h on 32 vCPUs (AMD EPYC).", "PBEsol+U single point, 4 runs (16 atoms, spin-polarised): from 17 s (15 k-points, light settings) to 24 s (25 k-points) on 4 vCPUs (AMD EPYC), summing to 84 s.", "PBEsol+U single point (16 atoms, 192 k-points, spin-polarised): 47 s on 16 vCPUs (AMD EPYC).", "PBEsol+U search for the lowest filling of the orbitals, 2 runs (16 atoms, 9 k-points, spin-polarised, light settings): 29 to 39 s each on 4 vCPUs (AMD EPYC).", "PBEsol+U single point with band energies, 2 runs (16 atoms, 192 k-points, spin-polarised): 81 s (bands at 5 k-points) and 2.5 min (bands at 154 k-points) on 16 vCPUs (AMD EPYC).", "HSE06 DFPT permittivity and Born charges with their ground state, unfinished (16 atoms, 64 k-points, spin-polarised): 10 h on 32 vCPUs (AMD EPYC).", "Together these used 376 vCPU-hours."]}}